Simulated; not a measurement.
{"formula": "SnSO4", "space_group": "P-1", "property": "band gap", "method": {"name": "HSE06, without phonons or spin–orbit coupling, but for the values that name the coupling", "program": "dft"}, "notes": ["HSE06's band edges were sought on its k-mesh, at points where the ground state's bands lie at or near their edges, and where its own levels pointed to a narrower gap. So a place that symmetry doesn't fix is usually taken from those bands, and is only rough.", "The change that spin–orbit coupling makes to the gap is from HSE06 made self-consistent with it.", "Coordinates of k are in the reciprocal axes of the conventional cell."], "structure": {"cell": {"a": 4.79, "b": 4.966, "c": 7.246, "alpha": 96.71, "beta": 100.67, "gamma": 88.03}, "sites": [["Sn", "2i", 0.2298, 0.6949, 0.6991], ["S", "2i", 0.257, 0.8122, 0.191], ["O", "2i", 0.0346, 0.1766, 0.7708], ["O", "2i", 0.2642, 0.6764, 0.9999], ["O", "2i", 0.359, 0.0962, 0.2096], ["O", "2i", 0.4431, 0.6576, 0.3305]], "relaxed_in": "r²SCAN+rVV10", "starting_structure": "a calculated one from the Materials Project"}, "values": {"band_gap_eV": 4.47, "gap_type": "indirect", "valence_top_at": "zone-boundary point k = (0, 0.5, −0.5)", "conduction_bottom_at": "near k = (0.02, −0.37, 0.43)", "least_direct_gap_eV": 4.51, "least_direct_gap_at": "near k = (0, 0.4, −0.47)", "band_gap_with_spin_orbit_eV": 4.44, "least_direct_gap_with_spin_orbit_eV": 4.48}, "ground_state": {"method": "r²SCAN+rVV10", "program": "dft", "energy_above_hull_meV_per_atom": 72, "band_gap_eV": 3.76, "band_gap_with_spin_orbit_eV": 3.73, "magnetic_order": "none"}, "notes_on_the_results": {"notes": ["At their nearest, the two edges' k-points lie 0.17 Å⁻¹ apart.", "The remaining notes are on the crystal's structure and ground state.", "The crystal's relaxation began in space group P-1 with 24 atoms in the primitive cell, and ended within 0.03 Å of a smaller cell in that group.", "Another structure of this formula, a measured one (COD 2106908) in space group Pnma, lies 18 meV per atom below the crystal."], "on_the_method": {"known_error": "In our tests on crystals other than halides to which it gave 4 to 6 eV, HSE06 missed 14 measured band gaps by 0.4 eV on average, nearly always too narrow, and 28 edges of absorption by as much, either way."}}, "run_times": {"this_property": ["HSE06 single point with band energies, 2 runs (12 atoms): 12 s (24 k-points, bands at 3 k-points) and 15 s (36 k-points, bands at 5 k-points) on 16 vCPUs (AMD EPYC).", "HSE06+SOC single point with band energies (12 atoms, 24 k-points, bands at 3 k-points): 62 s on 16 vCPUs (AMD EPYC).", "Together these used 24 vCPU-minutes."]}}